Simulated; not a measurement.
{"formula": "PdF2", "space_group": "Pa-3", "property": "electronic permittivity and Born charges", "method": {"name": "HSE06 perturbation theory, with the ions held, on the structure from r²SCAN, in its magnetic order and averaged over that order's domains", "program": "dft", "known_error": "In our tests of HSE06 on 15 magnetic insulators, beside four in which it gave no value or didn't finish, the electronic permittivity was typically 6% from the measured one, and no crystal's mean error was much over 10%, except in two compounds of Eu, whose values were 20 and 51% too high, but no tested crystal had a moment on a 4d or 5d metal."}, "notes": ["The indices and the reflectance, at normal incidence, hold well below the gap and above the vibrations, and the polarisability is by Clausius and Mossotti's relation.", "Tensors have x along a and y in the plane of a and b, and a Born tensor is that of the atom at its site's listed position, with a row for each direction of the field.", "The structure's stability wasn't tested in HSE06.", "The remaining notes are on the crystal's structure and ground state.", "The measured crystal that matches it was made under high pressure, and may be only metastable at normal pressure.", "r²SCAN can choose the wrong magnetic order, or give one to a crystal that really has none."], "caution": "Some of these results are doubtful; see the notes after them.", "structure": {"cell": {"a": 5.331}, "sites": [["Pd", "4a", 0, 0, 0], ["F", "8c", 0.3432, 0.3432, 0.3432]], "relaxed_in": "r²SCAN", "starting_structure": "a measured one from the Crystallography Open Database"}, "values": {"electronic_permittivity": 3.54, "refractive_index": 1.88, "principal_refractive_indices": [1.881, 1.881, 1.881], "birefringence": 0.0, "reflectance_below_the_gap": 0.093, "electronic_polarisability_Å3_per_formula_unit": 4.14, "electronic_permittivity_tensor": [[3.54, 0, 0], [0, 3.54, 0], [0, 0, 3.54]], "born_charges_e": [{"site": "Pd", "mean": 2.5, "tensor": [[2.5, -0.31, -0.22], [-0.22, 2.5, -0.31], [-0.31, -0.22, 2.5]]}, {"site": "F", "mean": -1.25, "tensor": [[-1.25, 0.32, 0.35], [0.35, -1.25, 0.32], [0.32, 0.35, -1.25]]}]}, "ground_state": {"method": "r²SCAN", "program": "dft", "energy_above_hull_meV_per_atom": 0, "magnetic_order": "antiferromagnetic"}, "notes_on_the_results": {"notes": ["Where the gap without exact exchange is narrow or closed, as it is here, HSE06's electronic permittivity can be far off.", "The remaining notes are on the crystal's structure and ground state.", "In its magnetic order, a distortion strains the crystal by up to 1.8% and shifts atoms by up to 0.03 Å, which is averaged out in the structure that is given.", "Without a U, the gap in r²SCAN of a compound with moments on an open d shell can be several times too narrow."]}, "run_times": {"this_property": ["HSE06 single point (12 atoms, 54 k-points, spin-polarised): 34 s on 16 vCPUs (AMD EPYC).", "HSE06 DFPT permittivity and Born charges with their ground state (12 atoms, 54 k-points, spin-polarised): 9.6 min on 32 vCPUs (AMD EPYC).", "Together these used 5.3 vCPU-hours."]}}